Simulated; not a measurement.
{"formula": "TaOI2", "space_group": "C2/m", "property": "point defect", "of": {"defect": "Cl on O's site"}, "method": {"name": "r²SCAN+rVV10 supercell at one k-point, searched from several starting structures in PBEsol, relaxed in VASP, given its energies by single points in our DFT code, corrected for its size, and set against HSE06's band edges", "program": "VASP 6.6.1 for the supercells' structures, with our DFT code for their energies, our DFT code for the band edges and the permittivity, and pydefect 0.10.1 for the correction", "known_error": "Twenty donors' levels were 0.15 eV from measured ones on average, but the seven deeper than 0.1 eV were 0.4 off and the worst 1.4; formation energies were 0.5 eV off for Schottky and Frenkel pairs, nearly all in halides, and a like calculation of neutral oxygen vacancies was 0.8 eV off. All those tests but the oxygen vacancies' had VASP's energies for the supercells, and not our DFT code's. The cells weren't relaxed again in our DFT code, which would usually change the energies only slightly. A capture's relaxation and emission peak are more sensitive to that."}, "notes": ["Charges from +1 to −1 were calculated, in a supercell of 48 atoms whose images lie 10.9 Å apart. There, at one mean-value k-point, away from Γ, VASP relaxed ten defect structures with PBEsol, and then, with r²SCAN+rVV10, the best at each charge that the defect held. A relaxation stops, often at its first step in the second functional, once it is predicted to gain under 4 meV more in the first or 8 meV in the second, and that gain is counted. One that runs out of steps may have up to 50 meV left. The size correction (after Kumagai and Oba) uses a static permittivity of 6 to 43 by axis.", "Only the nearest neighbours are listed, so longer bonds may be left out.", "The remaining notes are on the crystal's structure and ground state.", "The gap of a halide in r²SCAN+rVV10 is typically 25 to 35% too narrow, by our tests."], "caution": "Some of these results are doubtful; see the notes after them.", "structure": {"cell": {"a": 15.443, "b": 3.864, "c": 7.461, "beta": 105.29}, "sites": [["Ta", "4i", 0.0004, 0, 0.2945], ["O", "4i", 0.5007, 0, 0.2874], ["I", "4i", 0.1263, 0, 0.0679], ["I", "4i", 0.1547, 0, 0.5863]], "relaxed_in": "r²SCAN+rVV10", "starting_structure": "a measured one from the Crystallography Open Database"}, "values": {"host_band_gap_eV": 1.68, "stable_charges": [1, 0], "further_charges_may_be_stable": true, "transition_levels": [{"charges": "+1/0", "above_valence_band_eV": 1.35, "below_conduction_band_eV": 0.33}], "formation_energy_with_fermi_level_at_valence_band_top_eV": {"+1": 0.84, "0": 2.19, "-1": 4.23}, "formation_energy_with_fermi_level_in_mid_gap_eV": 1.68, "growth_for_these_energies": {"chemical_potentials_from_elements_at_0_K_eV": {"Cl": -2.16, "O": -4.29}, "in_equilibrium_with": ["solid Ta₃I₇ from the Materials Project", "solid Ta₂O₅ (structure by analogy)", "solid Ta₃ICl₆ (structure by analogy)"]}, "unpaired_electrons": {"+1": 0, "0": 1}, "capture_of_a_carrier": {"charge_before": 0, "captures": "hole", "zero_phonon_line_eV": 1.35, "relaxation_energy_eV": 0.26, "mean_phonon_energy_meV": 23, "huang_rhys_factor": null, "classical_barrier_to_nonradiative_capture_eV": null, "emission_peak_if_radiative_eV": 1.09, "emission_width_at_300_K_eV": 0.28}}, "ground_state": {"method": "r²SCAN+rVV10", "program": "our DFT code", "energy_above_hull_meV_per_atom": 0, "magnetic_order": "none"}, "notes_on_the_results": {"notes": ["Aligned by the mean electrostatic potential, HSE06's valence-band top lies 0.36 eV below r²SCAN+rVV10's, and its conduction-band bottom 0.20 eV above r²SCAN+rVV10's, whose gap is 1.12 eV with the supercell's settings. These values leave out spin–orbit coupling, which narrows the ground state's gap by 0.04 eV. Unless it is said below, a deep level stays put while those edges move, so its depth changes by that edge's shift.", "The formation energies and levels are from single points in our DFT code with r²SCAN+rVV10, at the same k-point, on the structures that VASP relaxed: the perfect cell's and the defect's at charges of +1, 0 and −1, and also as the trapped electron distorts it. The elements' energies are our DFT code's too, as the chemical potentials are. The structures, the spins, the orbitals that decide which states count and the relaxation that follows a capture are VASP's. So are r²SCAN's own gap and band edges above, and the energy by which the perfect crystal traps a carrier, which therefore compares only roughly with the energies here.", "No negative state was found to be stable in the gap (though the crossing (0/−1) lies only 0.36 eV inside the conduction band).", "At a charge of +1, it has 2 Ta at 2.34 Å, where O had 2 Ta at 1.93 Å, and lies 0.9 Å off the site. At a charge of 0, with one unpaired electron and 56% of the atoms' spin on three Ta, it has 2 Ta at 2.32 Å, where O had 2 Ta at 1.93 Å, and lies 0.9 Å off the site.", "At a charge of −1 it or the atoms near it can rearrange, but the best such structure that was found misses being stable by 0.36 eV where it comes nearest: it has 2 Ta at 2.29 Å, where O had 2 Ta at 1.93 Å, and lies 0.8 Å off the site.", "By these energies the crystal can't form from I₂ and O₂ at 1000 K and 1 bar (−1.06 eV for I and −1.10 eV for O), so the growth that needs the least of those gases is taken, whether or not it is the best.", "At a charge of 0 the defect can capture a hole from the valence-band top, which frees 1.35 eV. The atoms then move, by 1.8 amu^½ Å in mass-weighted distance, and give 0.26 eV to phonons, so the emission peaks at 1.09 eV. Of that relaxation, 0.16 eV is the correction for the cell's size, mostly for the ions' polarisation beyond it. The motion and its forces are only those within the cell. By the forces that set off that motion, the phonons' mean energy is 23 meV. That makes the band 0.18 eV wide at half its height in the cold, and 0.28 eV at 300 K. The classical barrier to capture and the Huang–Rhys factor are too sensitive to the small forces that were left on the initial structure to be given. Any error in HSE06's gap passes into these energies. Stiff modes rule the phonons' mean energy, so a Huang–Rhys factor made from it would be a lower bound. The hole is taken from its band's edge, though by this method it first traps itself in this crystal, by 0.29 eV, which would lower the zero-phonon line by as much. In our tests in GaN, this method's emission peaks were 0.15 to 0.9 eV too low.", "At a charge of −1 the extra electrons spread widely from each of the search's usual starting structures that settled in PBEsol, whose conduction band lies too low. So three distorted starting structures were relaxed again at a k-point where that band lies 0.42 eV higher. None gave a settled structure with those electrons localised in the gap. A DX centre isn't ruled out.", "The supercell's shape and volume were held, and the strain around this Cl reaches its images, so the formation energies may be too high or too low."]}, "run_times": {"this_property": ["Our DFT code, r²SCAN single point (8 atoms, 48 k-points): 9 s on 4 vCPUs (Intel Xeon Platinum 8375C).", "Our DFT code, r²SCAN single point (8 atoms, 200 k-points): 3 s on one H100 GPU.", "Our DFT code, r²SCAN single point with band energies, 4 runs (8 atoms): from 5 s (48 k-points, bands at 10 k-points) to 16 s (48 k-points, bands at 109 k-points) on 4 vCPUs, summing to 38 s.", "Our DFT code, HSE06 single point with band energies (8 atoms, 80 k-points, bands at 4 k-points): 2.5 min on 16 vCPUs (AMD EPYC).", "Our DFT code, r²SCAN DFPT Γ-point phonons, permittivity and Born charges with their ground state (8 atoms, 120 k-points, further k-points of its own for the field's response): 5 s on one H100 GPU.", "pydefect, finite-size charge corrections, 16 runs: 2 to 4 s each on 4 vCPUs, summing to 35 s.", "Our DFT code, r²SCAN+rVV10 single point, 5 runs (48 atoms, 1 k-point): from 21 s to 71 s (spin-polarised) on 4 vCPUs (Intel Xeon), summing to 3.5 min.", "Our DFT code, r²SCAN+rVV10 single point with band energies, 2 runs (8 atoms, 96 k-points): 8 s (bands at 4 k-points) and 11 s (bands at 16 k-points) on 4 vCPUs (Intel Xeon).", "Its runs, timed or not, include those on the perfect crystal, and any on an element, but not those behind its hull of competing phases."]}}